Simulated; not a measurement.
{"step": "Al(acac)(CH3)2* → Al(acac)(CH3)* + CH3*", "abbreviations": {"acac": "acetylacetonate, C5H7O2"}, "face": "Ni(111)", "about": "Part of a network of reactions for the thermal atomic layer deposition of Ni on itself. The slab was cut from the crystal at rev-vdW-DF2's lattice (a = 3.497 Å), and is 6.1 Å thick, with its lowest 50% of atoms held. It's a magnet in rev-vdW-DF2, with up to 0.7 μB on an atom, and the learned potentials that proposed its structures take no spin. In rev-vdW-DF2's tests of this slab with Cl, CO and an adatom, a finer k-mesh than the energies' moved an energy of adsorption by up to 0.01 eV (0.8%), a wider cell (where the site was the same) by 0.007 eV (0.4%), and more held layers by 0.01 eV (0.6%), where the percentages are of those energies' mean size. r²SCAN+rVV10 makes the clean slab a stronger magnet than rev-vdW-DF2 does (0.81 μB an atom against 0.65), and can stand apart on it: counted from CH₄ and H₂, it puts a C atom 0.48 eV higher, against at most 0.13 on the pure metals without spin.", "method": "Plane-wave PAW DFT in our DFT code. rev-vdW-DF2 made the structures and vibrations, from starts that learned potentials proposed, and r²SCAN+rVV10, optB88-vdW and RPBE are single points on those structures. optB88-vdW is close kin to rev-vdW-DF2, so their agreement shows little, and RPBE has no dispersion, so it binds large fragments too weakly. A star marks what is adsorbed. Each fragment is alone in its cell on a clean face, where a film that grows is crowded and rough. Energies are electronic, with no zero-point energy unless they say so. The slab is Ni100, with its lowest 50 atoms held, in a cell of 1.32 nm² by 25 Å, with a dipole correction. Its k-mesh is 2×2 shifted for structures and 2×2 shifted for energies, which are extrapolated from a Gaussian smearing of 0.2 eV. Each energy had a search for lower electronic states. rev-vdW-DF2's also tested for a magnet, and the other methods have spin only where it found one. Wavenumbers are with the slab held still, so by the reduced mass the stretch of a bond to one of its atoms is too low, by up to about half where that atom is much the lighter. Reactants and products are each at their lowest found, and apart, from runs that aren't among those timed here. Free molecules and solids were relaxed in rev-vdW-DF2 too, in cells and meshes of their own, and each method has one cutoff for them and the slab. Atoms count as bonded within 1.22 times the sum of their covalent radii plus 0.1 Å, and hollows of different stacking aren't told apart.", "search": "The learned potential PET-MAD began 18 scans and 40 guesses with the bonds half made, and refined the lowest, which it also tried at 24 other places. Another learned potential climbed from 32 copies of the lowest tops. DFT tried 1 of the lowest paths, and a lower one may exist. Moves between sites and conformers are taken to be faster than the step. One calculator jumped between all these structures, which is the likely cause of any warning on its trajectory's energy.", "known_errors": ["Against 15 barriers of small molecules on Ru, Rh, Ir and NiAl, derived from measurements (three are those of functionals that match molecular beams, one of them RPBE), the mean absolute error was 0.41 eV (46% of the mean size) in rev-vdW-DF2, 0.50 (55%) in r²SCAN+rVV10, 0.35 (39%) in optB88-vdW and 0.16 (18%) in RPBE. On average rev-vdW-DF2 put the 7 from the gas 0.56 eV (77%) too low, the 5 splittings on the surface 0.29 eV (31%) too low and the 3 recombinations 0.28 eV (22%) too high. In rev-vdW-DF2, 29 differences between them of over 0.2 eV (0.87 on average) were 58% off, and 86% had the right sign. So rev-vdW-DF2 missed our pass mark (0.2 eV and 25%, with differences under 50% off and 85% right in sign). RPBE met it. Trends between faces are barely tested. No measured case had a halogen, a precursor or a large ligand, or was on Mo or a silicide.", "In all 26 whole reactions that were checked against tabulated enthalpies (of metal halides, carbonyls and RuO₄), all four methods put the way from the gaseous precursor to the film too far uphill, by a mean 1.6 to 1.9 eV a molecule (47% to 57% of the mean size). Their spread doesn't show this error, and how it's shared among the steps is unknown.", "A random 162 steps were searched again on PET-MAD alone, about three times as hard and from another seed. In rev-vdW-DF2 its top was over 0.1 eV lower (about 14% of a typical barrier) in 24, and that much higher in 11. Only 10 of the lower ones were converged saddles that lead to the products, and those were at most 0.5 eV lower.", "As a test of the program alone, VASP made r²SCAN+rVV10 single points on the same structures for 1099 steps of smaller fragments without spin. Its barriers differed from our DFT code's by a mean 0.004 eV (0.6% of their mean size), and by at most 0.03."], "outcome": "The top is a saddle that was converged on DFT's forces, with a negative curvature along its mode. DFT relaxations from its two sides gave the structures before and after it. Those could stop at 0.05 eV/Å, so either may be a shelf and no true minimum. It's the highest point of a path of several stages, not all of which DFT followed. This stage only stretches the bond past its limit, and the step then ends over a later saddle, 0.29 eV lower in rev-vdW-DF2.", "top_above_the_reactants_eV": {"rev-vdW-DF2": 0.14, "r²SCAN+rVV10": 0.21, "optB88-vdW": 0.21, "RPBE": 0.28, "range": "0.14 eV, 67% of their mean size (0.07 eV without RPBE)"}, "top_above_the_free_molecule_eV": {"rev-vdW-DF2": -1.18, "r²SCAN+rVV10": -1.69, "optB88-vdW": -1.15, "RPBE": 1.46, "range": "3.15 eV, 230% of their mean size (0.54 eV without RPBE)", "signs": "differ, but only by RPBE's"}, "reaction_energy_eV": {"rev-vdW-DF2": -0.71, "r²SCAN+rVV10": -0.53, "optB88-vdW": -0.57, "RPBE": -0.55, "range": "0.18 eV, 31% of their mean size (0.18 eV without RPBE)", "signs": "agree"}, "rates": {"about": "By transition-state theory, at kT/h over the highest in free energy of the top and the two sides, with no tunnelling, diffusion or count of equivalent paths. Where two fragments meet, a constant is per site, and is to be multiplied by both coverages. The adsorbate's atoms vibrate harmonically on a rigid slab, with imaginary modes and those under 50 cm⁻¹ raised to that, which understates the entropy of what is loosely bound.", "°C": [200, 300, 400], "forward": {"rev-vdW-DF2_zero_point_change_to_the_top_eV": -0.01, "rev-vdW-DF2_prefactor_over_the_top_at_300_°C_per_s": "9.4e+11", "log10_rate_constant_per_s": {"rev-vdW-DF2": [10.6, 10.8, 11.0], "r²SCAN+rVV10": [9.8, 10.2, 10.5], "optB88-vdW": [9.9, 10.2, 10.5], "RPBE": [9.1, 9.6, 10.0], "range": [1.5, 1.2, 1.0], "range_without_RPBE": [0.8, 0.6, 0.5]}}, "backward": {"rev-vdW-DF2_zero_point_change_to_the_top_eV": 0.03, "rev-vdW-DF2_prefactor_over_the_top_at_300_°C_per_s": "1.5e+12", "log10_rate_constant_per_s": {"rev-vdW-DF2": [2.7, 4.4, 5.5], "r²SCAN+rVV10": [3.9, 5.3, 6.3], "optB88-vdW": [3.6, 5.1, 6.1], "RPBE": [3.0, 4.6, 5.7], "range": [1.2, 0.9, 0.8], "range_without_RPBE": [1.2, 0.9, 0.8]}}, "from_the_gas": {"about": "Of an ideal gas that is trapped at every collision, and then either leaves or takes this step, on 15 sites a nm².", "collisions_per_site_and_s_at_10_Pa": [6500.0, 5900.0, 5400.0], "log10_chance_per_collision": {"rev-vdW-DF2": [0.0, 0.0, -0.1], "r²SCAN+rVV10": [0.0, 0.0, 0.0], "optB88-vdW": [0.0, 0.0, -0.1], "RPBE": [-23.6, -20.9, -19.0], "range": [23.6, 20.9, 19.0], "range_without_RPBE": [0.0, 0.0, 0.1]}}}, "in_rev-vdW-DF2": {"apart": {"Al(acac)(CH3)2*": "C to 1 Ni (×3); O to 1 Ni (×2)", "Al(acac)(CH3)*": "Al to 3 Ni; C to 1 Ni (×3); O to 1 Ni (×2)", "CH3*": "C to 3 Ni"}, "along_the_path": {"before": {"eV_against_the_top_on_the_structures_mesh": -0.14, "parting_Al1–C2_Å": 1.96, "bonded": "C to 1 Ni (×3); O to 1 Ni (×2)"}, "top": {"eV_against_the_top_on_the_structures_mesh": 0.0, "parting_Al1–C2_Å": 2.11, "bonded": "Al to 2 Ni; C to 1 Ni (×4); O to 1 Ni (×2)"}, "after": {"eV_against_the_top_on_the_structures_mesh": -0.31, "parting_Al1–C2_Å": 2.84, "bonded": "Al to 3 Ni; C to 2 Ni; H to 1 Ni; C to 1 Ni (×3); O to 1 Ni (×2)"}}, "at_the_top": {"bonds_to_the_slab_Å": {"Al1–Ni(s)": [2.64, 2.8], "C2–Ni(s)": [2.1], "C14–Ni(s)": [2.04], "O15–Ni(s)": [2.05], "C16–Ni(s)": [2.08], "C18–Ni(s)": [2.0], "O23–Ni(s)": [2.0]}, "own_bonds_Å": {"Al1–C2": 2.11, "Al1–C6": 1.97, "C10–C14": 1.51, "Al1–O15": 1.83, "C14–O15": 1.39, "C14–C16": 1.44, "C16–C18": 1.46, "C18–C19": 1.51, "Al1–O23": 1.84, "C18–O23": 1.4}, "bader_charge_e": -0.42, "bader_charges_e": {"Al1": 2.39, "C2": -0.65, "C6": -0.68, "C10": 0.03, "C14": 0.45, "O15": -1.25, "C16": -0.12, "C18": 0.41, "C19": 0.03, "O23": -1.25}, "work_function_eV": {"clean": 5.34, "with_it": 4.5}, "d_band_centre_of_the_bonded_atoms_when_clean_eV": -1.46, "moment_of_the_cell_μB": {"clean": 64.57, "with_it": 62.67}, "largest_move_of_a_slab_atom_Å": 0.29, "wavenumbers_cm-1": "95i 69 87 92 115 125 136 163 175 186 225 233 244 254 263 276 288 297 356 377 397 399 464 473 519 551 568 612 640 662 669 675 800 815 861 937 987 995 1001 1051 1157 1188 1193 1198 1226 1326 1343 1352 1359 1380 1397 1406 1407 1412 1420 1421 2674 2882 2893 2903 2924 2943 2966 2985 2988 3001 3009 3024 3032", "structure_Å": "Al1 0.00 0.00 2.51; C2 0.75 1.96 2.27; H3 1.58 1.58 2.90; H4 1.21 2.88 1.82; H5 -0.04 2.36 2.92; C6 -0.29 0.01 4.45; H7 0.56 0.42 5.01; H8 -0.45 -1.02 4.82; H9 -1.18 0.59 4.73; C10 2.04 -3.39 2.78; H11 2.02 -3.12 3.85; H12 1.88 -4.47 2.68; H13 3.05 -3.15 2.40; C14 0.98 -2.59 2.07; O15 1.28 -1.24 2.07; C16 -0.37 -3.09 2.05; H17 -0.48 -4.12 2.42; C18 -1.61 -2.33 1.99; C19 -2.73 -2.71 2.94; H20 -2.91 -3.79 2.92; H21 -2.45 -2.40 3.96; H22 -3.66 -2.19 2.66; O23 -1.46 -0.94 1.88; Ni(s) 0.40 1.37 0.28; Ni(s) -0.90 -0.76 -0.03; Ni(s) 0.47 -3.03 0.14; Ni(s) 1.67 -0.83 0.10; Ni(s) -2.04 -2.94 0.13"}}, "notes": ["Whatever has over nine atoms other than H is in a wider cell than the rest. Each energy is taken against its own cell's clean slab.", "In RPBE the reactant lies above the free molecule at this structure, so that method's rates here mean little.", "No barrier was sought between the gas and its adsorbed state."], "doubts": ["Some of these results are doubtful; see the notes after them."], "notes_on_the_results": {"doubts": ["Al(acac)(CH3)2* has a pose 0.17 eV lower in rev-vdW-DF2 that counts as broken, though its Al–C distance is only 2.85 Å, so its energy depends on where a bond is taken to end."]}, "run_times": ["a search for a fragment's poses with the learned potential PET-MAD (123 atoms): 2,123 s on 16 vCPUs (Intel Xeon).", "a search for a step's saddles with the learned potential PET-MAD (123 atoms): 3,750 s on 16 vCPUs (Intel Xeon).", "rev-vdW-DF2 search for a saddle and its ends in our DFT code, with the learned potential PET-MAD choosing the steps, 3 runs (123 atoms): 2,262 to 14,785 s each on 16 vCPUs (AMD EPYC, Intel Xeon).", "rev-vdW-DF2 relaxation of a slab in our DFT code (100 atoms): 535 s on 16 vCPUs (Intel Xeon).", "rev-vdW-DF2 single point on a slab in our DFT code, with a search for lower electronic states, 3 runs (100 to 123 atoms): 339 to 1,224 s each on 16 vCPUs (AMD EPYC, Intel Xeon).", "r²SCAN+rVV10 single point on a slab in our DFT code, with a search for lower electronic states, 2 runs (100 to 123 atoms): 711 to 732 s each on 16 vCPUs (AMD EPYC, Intel Xeon).", "optB88-vdW single point on a slab in our DFT code, with a search for lower electronic states, 2 runs (100 to 123 atoms): 327 to 526 s each on 16 vCPUs (AMD EPYC, Intel Xeon).", "RPBE single point on a slab in our DFT code, with a search for lower electronic states, 2 runs (100 to 123 atoms): 342 to 389 s each on 16 vCPUs (Intel Xeon).", "searches for saddles and their ends with a learned potential, and not DFT (123 atoms): 21 s on one shared H100.", "rev-vdW-DF2 force constants of an adsorbate by finite differences in our DFT code, 4 runs (123 atoms): 1,981 to 3,854 s each on 16 vCPUs (AMD EPYC, Intel Xeon)."]}